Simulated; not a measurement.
{"formula": "HfPd2Zn", "space_group": "Fm-3m", "property": "relaxed structure and formation energy", "method": {"name": "r²SCAN", "program": "dft", "known_error": "On alloys and other crystals with few anions or none in our tests, it missed measured formation enthalpies by 0.05 eV per atom and volumes by 1.5% on average. Its competing phases and elements may have used any of our builds. Put on one zero, their energies agreed within 0.13 meV per atom in nine of ten, but about one magnetic run in fifty ended in another state."}, "notes": ["A learned potential took the relaxation's first steps, and DFT finished it. No distortion of lower symmetry was looked for, except any that an order of spins or orbitals brings, so the crystal may be unstable against one.", "The values with spin–orbit coupling rest on a further run, with no atom moved. All the others leave it out.", "The hull is built from a list of measured and predicted phases of these elements, in the same method. Most of those were relaxed by a learned potential and then loosely by DFT, which in a few left the potential's cell as it was.", "In our tests the cohesive energies of 22 transition metals missed by 0.4 eV per atom on average, and a compound carries its elements' errors in proportion.", "The states at the Fermi level are averaged over about 0.1 eV.", "The formation energy is relative to hcp Hf, fcc Pd (ferromagnetic in r²SCAN, unlike the real metal; the moments lower that metal by about 10 meV per Pd atom) and hcp Zn.", "The relaxed crystal is itself among the listed phases, one from the Materials Project."], "values": {"formation_energy_eV_per_atom": -0.678, "energy_above_hull_meV_per_atom": 21, "cohesive_energy_eV_per_atom": 4.69, "band_gap_eV": 0.0, "states_at_fermi_level_per_eV_per_atom": 0.49, "unenhanced_sommerfeld_coefficient_mJ_per_K2_per_mol_of_atoms": 1.17, "density_g_per_cm3": 11.84, "volume_Å3_per_atom": 16.01, "magnetic_order": "none", "formation_energy_with_spin_orbit_eV_per_atom": -0.679, "band_gap_with_spin_orbit_eV": 0.0, "states_at_fermi_level_with_spin_orbit_per_eV_per_atom": 0.49, "dimensions_of_bonding": 3, "is_polar": false, "nearest_neighbours_Å": {"Hf–Pd": 2.75, "Pd–Zn": 2.75}, "neighbours": {"Hf": "8 Pd at 2.75 Å and 6 Zn at 3.18 Å", "Pd": "4 Hf at 2.75 Å, 4 Zn at 2.75 Å and 6 Pd at 3.18 Å", "Zn": "8 Pd at 2.75 Å and 6 Hf at 3.18 Å"}, "lowest_mixture_of_other_formulas": [{"formula": "Hf2Pd3Zn", "space_group": "P4mm", "share_of_atoms": 0.75, "formation_energy_eV_per_atom": -0.731, "structure_is_from": "OQMD"}, {"formula": "PdZn", "space_group": "P4/mmm", "share_of_atoms": 0.25, "formation_energy_eV_per_atom": -0.596, "structure_is_from": "the Materials Project"}], "energy_above_that_mixture_meV_per_atom": 19}, "structure": {"cell": {"a": 6.351}, "sites": [["Hf", "4a", 0, 0, 0], ["Pd", "8c", 0.25, 0.25, 0.25], ["Zn", "4b", 0.5, 0.5, 0.5]], "relaxed_in": "r²SCAN", "before_relaxation": {"source": "a calculated one from the Open Quantum Materials Database", "space_group": "Fm-3m", "cell": {"a": 6.4}, "sites": [["Hf", "4a", 0, 0, 0], ["Pd", "8c", 0.25, 0.25, 0.25], ["Zn", "4b", 0.5, 0.5, 0.5]]}}, "notes_on_the_results": {"notes": ["The crystal lies 21 meV per atom above another structure of this formula, one from OQMD in space group Pmmn. That structure has a formation energy of −0.699 eV per atom and 15.8 Å³ per atom, and is listed with 8 atoms in its primitive cell. On its own mesh of k-points, that structure's gap is zero in r²SCAN.", "No lower state came from starting with parallel or opposed spins."]}, "run_times": {"relaxation_and_ground_state": ["The learned potential PET-MAD, first guess at the structure, which DFT may not use (4 atoms): 11 s on 4 vCPUs (AMD EPYC).", "r²SCAN single point, 7 runs: from 4 s (4 atoms, 5×5×5 k-mesh, spin-polarised) to 24 s (8 atoms, 256 k-points, spin-polarised, light settings) on 4 vCPUs, summing to 62 s.", "r²SCAN relaxation, 2 runs (4 atoms, 4 steps): 10 s (9×9×9 k-mesh) and 13 s (15×15×15 k-mesh) on 4 vCPUs (AMD EPYC).", "r²SCAN single point with band energies (4 atoms, 9×9×9 k-mesh, bands at 132 k-points): 6 s on 4 vCPUs (AMD EPYC).", "r²SCAN single point with density of states (4 atoms, 13×13×13 k-mesh): 8 s on 4 vCPUs (AMD EPYC).", "r²SCAN+SOC single point with density of states (4 atoms, 13×13×13 k-mesh): 10 s on 16 vCPUs (AMD EPYC).", "Together these used 10 vCPU-minutes."]}}